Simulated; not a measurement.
{"material": "amorphous SiO₂/largely crystalline HfO₂ with an oxide layer of 75% V and 25% Lu", "family": "dipole layers between amorphous silica and largely crystalline hafnia", "design": {"dopant": "Lu", "codopant": "V", "share": 75}, "added_cations_1e14_per_cm2": {"Lu": 1.81, "V": 5.44}, "method": "Learned potentials made this structure. NEP89 quenched the two films, and PET-MAD relaxed them, and then, with every mass set to 25 u, melted the middle of the stack at 5000 K, held it at 3200 K for 4.5 ps, cooled it to 1400 K in 9 ps and then to 100 K, and relaxed it. r²SCAN at 500 eV (PAW, Γ point, dipole correction) then relaxed it for up to 12 steps, towards 0.12 eV/Å. Atoms tagged 0 stayed where the potentials put them, and those tagged 2 moved as one body. The undoped stacks' and crystalline oxides' values were calculated beforehand in the DFT code, with the same PAW files. A threshold shift is the vacuum step of a blank, which is the same stack with a layer of HfO₂, less this stack's.", "check_against_measurements": "This method missed its check: for six elements, differences between mean shifts were 0.32 V off, where 0.25 was allowed and predicting no change gives 0.44. That supports a large change's direction, and not its size. The other quantities are unchecked. No measured shift was compared for Lu. No measured shift was compared for V.", "limits": "There is no silicon channel, gate metal or fixed charge, and the layer was put at the interface by hand. The potentials have no explicit long-range electrostatics. PET-MAD's energies favour large dipoles more than r²SCAN's do, so it probably exaggerates differences between layers. The slab's free faces can set its gap. The melt's height is fixed by an assumed volume for each oxide, which the added thickness mostly repeats.", "note": "This is one small glass. Its step scatters from glass to glass by 0.6 to 1.2 V, depending on the layer, so only the mean of many is a prediction. A state's shares are as the DFT code divides it among the atoms, and another division would give other shares.", "zero_of_the_shifts": "The blank only adds HfO₂ to HfO₂, which should shift nothing, yet its vacuum step lies 0.26 ± 0.05 V from that of the stack with no layer, for an unknown cause. So the zero of these shifts is unsure by about that much, and those from the blank were mostly more negative than the measured ones. This layer's mean shift is negative from the blank and positive from the stack with no layer, so the calculation doesn't show which way it moves a threshold.", "threshold_shift_of_all_cells_V": {"mean": -0.112, "standard_error": 0.066, "cells": 127, "mean_from_the_stack_with_no_layer": 0.15}, "r2SCAN": {"vacuum_step_hafnia_less_silica_eV": -1.106, "slab_gap_eV": 1.844, "highest_filled_state_shares": {"O": 0.95, "Si": 0.0, "Hf": 0.04, "V": 0.0, "Lu": 0.0}, "lowest_empty_state_shares": {"O": 0.26, "Si": 0.0, "Hf": 0.02, "V": 0.72, "Lu": 0.0}, "threshold_shift_V": -0.478, "largest_force_left_eV_per_angstrom": 0.087, "dopants": {"Lu": {"effective_coordination_number": 5.98, "oxygen_bond_angstrom": 2.215, "share_of_its_oxygens_on_Si": 0.0, "share_of_its_oxygens_on_Hf": 1.0}, "V": {"effective_coordination_number": 4.0, "oxygen_bond_angstrom": 1.742, "share_of_its_oxygens_on_Si": 0.11, "share_of_its_oxygens_on_Hf": 0.78}}, "Si_O_Si_bridges": 46, "oxygens_on_one_Si": 4, "O_O_bonds": 0}, "structure_from_the_learned_potentials": {"cell_angstrom": [10.5, 10.5, 30.0], "elements": "O O Si O O O O Si O O O Si O O O Si O Si Si O O O O O O O Si O Si Si O O O Si O O Si O Si O Si O O O O Si O O Si O Si O O O O Si O O Si O O Si Si O O Si Si O Si Si O O O Hf O Hf O Hf Hf Hf Hf Hf O O O O O Hf O O O O O O O Hf O Hf O Hf O Hf O O Hf O Hf O Hf O O O Hf O O O O Hf O O O O O Hf O Hf Hf O O O Hf O Hf O O O O Hf O Hf O O O O V O O O V O Lu O O V O O V O V O Lu V O O O O O O O O", "tags": "01110110011110011111010011011001010100000110011000001100011110110000110111122212122222121112121122212221112212111122212212121121121111112222212111111111111111111111111111", "positions_angstrom": [[8.967, 6.445, 8.4], [4.526, 1.775, 19.717], [0.852, 3.487, 12.021], [4.893, 6.615, 10.133], [9.405, 0.626, 8.286], [6.118, 6.859, 12.454], [8.984, 4.885, 10.403], [9.169, 3.607, 6.531], [5.308, 5.463, 5.573], [5.624, 5.16, 18.941], [7.719, 8.965, 12.577], [7.578, 7.411, 12.062], [3.906, 8.162, 12.085], [7.286, 8.563, 8.164], [1.901, 3.538, 7.813], [2.025, 10.381, 11.081], [8.401, 0.191, 10.66], [1.991, 4.279, 9.241], [9.679, 10.385, 9.716], [2.701, 9.512, 9.874], [4.008, 9.13, 7.653], [3.575, 4.675, 9.354], [6.119, 5.39, 8.005], [0.86, 5.498, 9.074], [5.799, 10.31, 11.28], [7.301, 1.235, 12.792], [3.455, 10.267, 8.648], [7.236, 3.936, 12.343], [2.816, 8.528, 13.225], [6.698, 5.622, 6.453], [3.082, 10.198, 5.491], [0.552, 0.319, 10.515], [2.336, 0.606, 7.825], [6.382, 2.586, 12.643], [7.866, 4.524, 6.106], [3.227, 0.965, 11.372], [9.377, 0.523, 6.66], [7.292, 7.122, 6.098], [1.704, 3.716, 6.211], [3.676, 7.601, 5.358], [1.979, 0.696, 6.23], [1.853, 9.63, 12.523], [3.569, 8.928, 14.644], [3.804, 6.419, 7.537], [4.608, 0.813, 9.171], [2.385, 5.676, 13.371], [5.42, 2.381, 11.327], [8.884, 2.026, 6.207], [8.414, 7.812, 9.075], [9.402, 3.874, 8.116], [4.685, 5.792, 8.728], [0.396, 0.261, 6.082], [1.398, 3.32, 10.464], [1.414, 4.961, 12.331], [2.661, 4.949, 5.648], [9.754, 5.168, 9.021], [0.123, 4.007, 5.849], [1.236, 2.278, 13.06], [7.343, 10.401, 11.854], [3.849, 5.644, 12.618], [7.685, 7.475, 10.458], [7.172, 8.71, 6.53], [8.625, 4.689, 11.962], [5.497, 2.687, 14.01], [8.358, 9.813, 6.161], [4.127, 9.036, 6.036], [3.829, 6.07, 5.954], [2.122, 2.226, 5.654], [4.677, 6.77, 11.754], [4.768, 0.996, 10.796], [5.762, 9.239, 5.864], [9.687, 8.789, 9.375], [1.285, 9.102, 17.623], [9.188, 4.305, 20.144], [2.064, 2.686, 19.825], [3.866, 9.448, 23.108], [0.365, 5.567, 24.588], [2.113, 1.611, 24.211], [9.654, 2.399, 17.51], [7.362, 4.204, 23.118], [4.83, 4.869, 17.139], [2.115, 6.864, 24.216], [9.104, 5.614, 22.636], [7.366, 8.012, 24.642], [9.102, 0.363, 22.625], [0.364, 8.009, 24.638], [3.53, 9.71, 20.916], [0.364, 4.201, 23.113], [1.297, 7.184, 19.43], [7.27, 1.388, 20.232], [7.455, 7.194, 18.003], [5.617, 8.333, 22.827], [2.888, 4.797, 18.318], [2.113, 5.613, 22.632], [9.156, 8.731, 19.292], [7.625, 9.692, 16.848], [7.362, 2.759, 24.64], [7.364, 9.45, 23.108], [9.111, 3.087, 22.824], [10.24, 7.535, 17.867], [9.113, 8.334, 22.824], [0.363, 9.449, 23.109], [7.359, 0.317, 24.582], [7.477, 6.754, 20.656], [5.156, 1.821, 15.746], [2.703, 0.186, 18.82], [9.11, 1.613, 24.21], [5.612, 3.087, 22.826], [2.108, 0.879, 20.644], [5.616, 5.616, 22.634], [3.541, 0.824, 16.559], [6.048, 8.502, 15.918], [2.228, 5.324, 20.28], [6.68, 5.074, 16.39], [3.866, 0.314, 24.581], [2.116, 3.084, 22.821], [0.364, 2.757, 24.633], [8.948, 0.298, 20.006], [5.611, 0.364, 22.622], [3.865, 8.008, 24.638], [7.356, 4.204, 20.969], [2.114, 8.334, 22.824], [4.258, 6.4, 15.914], [5.616, 6.863, 24.221], [8.888, 0.616, 17.893], [3.217, 2.327, 18.241], [5.612, 1.61, 24.211], [3.894, 8.436, 17.576], [3.966, 4.531, 21.0], [0.356, 0.316, 24.581], [5.39, 6.173, 20.652], [0.409, 10.413, 20.691], [2.796, 8.522, 19.277], [5.602, 8.112, 19.924], [6.726, 9.744, 18.557], [0.472, 4.552, 20.987], [7.361, 5.567, 24.598], [9.113, 6.864, 24.22], [3.861, 2.756, 24.64], [3.864, 4.2, 23.115], [2.111, 0.361, 22.628], [0.553, 3.952, 17.003], [3.864, 5.566, 24.59], [9.738, 2.382, 19.607], [1.856, 0.086, 16.897], [1.138, 1.523, 17.481], [1.941, 7.22, 13.573], [2.112, 4.92, 14.777], [0.254, 1.281, 14.24], [1.332, 6.441, 16.847], [6.245, 3.041, 19.557], [9.171, 6.021, 16.379], [9.805, 2.064, 15.452], [1.84, 4.881, 16.545], [7.524, 9.484, 20.996], [5.403, 2.838, 17.491], [4.447, 8.098, 15.99], [9.795, 0.356, 13.415], [7.997, 5.595, 17.398], [9.77, 3.631, 12.396], [5.621, 10.443, 20.311], [7.424, 8.084, 19.664], [6.676, 0.7, 15.898], [9.282, 8.68, 16.551], [8.199, 3.782, 18.145], [9.444, 5.823, 18.878], [1.236, 0.107, 15.294], [3.527, 6.94, 20.39], [8.585, 6.22, 12.583], [3.399, 3.529, 16.398]]}, "structure_after_r2SCAN": {"cell_angstrom": [10.5, 10.5, 30.0], "elements": "O O Si O O O O Si O O O Si O O O Si O Si Si O O O O O O O Si O Si Si O O O Si O O Si O Si O Si O O O O Si O O Si O Si O O O O Si O O Si O O Si Si O O Si Si O Si Si O O O Hf O Hf O Hf Hf Hf Hf Hf O O O O O Hf O O O O O O O Hf O Hf O Hf O Hf O O Hf O Hf O Hf O O O Hf O O O O Hf O O O O O Hf O Hf Hf O O O Hf O Hf O O O O Hf O Hf O O O O V O O O V O Lu O O V O O V O V O Lu V O O O O O O O O", "tags": "01110110011110011111010011011001010100000110011000001100011110110000110111122212122222121112121122212221112212111122212212121121121111112222212111111111111111111111111111", "positions_angstrom": [[8.967, 6.445, 8.4], [5.088, 2.092, 19.463], [0.941, 3.633, 11.988], [4.975, 6.65, 10.084], [9.405, 0.626, 8.286], [6.188, 6.935, 12.456], [9.07, 4.933, 10.431], [9.169, 3.607, 6.531], [5.308, 5.463, 5.573], [6.27, 5.554, 18.623], [7.782, 9.042, 12.588], [7.651, 7.485, 12.086], [4.003, 8.23, 11.985], [7.286, 8.563, 8.164], [1.901, 3.538, 7.813], [2.062, 10.412, 11.071], [8.434, 0.182, 10.621], [2.001, 4.31, 9.218], [9.715, 10.37, 9.693], [2.716, 9.518, 9.877], [4.008, 9.13, 7.653], [3.581, 4.7, 9.362], [6.119, 5.39, 8.005], [0.86, 5.498, 9.074], [5.836, 10.361, 11.296], [7.401, 1.334, 12.682], [3.455, 10.267, 8.648], [7.327, 4.027, 12.2], [2.991, 8.627, 13.183], [6.698, 5.622, 6.453], [3.082, 10.198, 5.491], [0.578, 0.311, 10.504], [2.336, 0.606, 7.825], [6.493, 2.681, 12.488], [7.866, 4.524, 6.106], [3.266, 1.002, 11.349], [9.377, 0.523, 6.66], [7.292, 7.122, 6.098], [1.704, 3.716, 6.211], [3.676, 7.601, 5.358], [1.979, 0.696, 6.23], [1.945, 9.677, 12.52], [3.867, 9.111, 14.5], [3.804, 6.419, 7.537], [4.608, 0.813, 9.171], [2.53, 5.773, 13.288], [5.478, 2.429, 11.231], [8.884, 2.026, 6.207], [8.414, 7.812, 9.075], [9.402, 3.874, 8.116], [4.685, 5.792, 8.728], [0.396, 0.261, 6.082], [1.424, 3.373, 10.444], [1.486, 5.122, 12.267], [2.661, 4.949, 5.648], [9.754, 5.168, 9.021], [0.123, 4.007, 5.849], [1.436, 2.408, 12.934], [7.393, 10.45, 11.825], [3.958, 5.691, 12.504], [7.726, 7.517, 10.482], [7.172, 8.71, 6.53], [8.73, 4.788, 11.984], [5.683, 2.874, 13.876], [8.358, 9.813, 6.161], [4.127, 9.036, 6.036], [3.829, 6.07, 5.954], [2.122, 2.226, 5.654], [4.779, 6.839, 11.69], [4.802, 1.027, 10.776], [5.762, 9.239, 5.864], [9.709, 8.778, 9.344], [1.88, 9.398, 17.408], [9.801, 4.675, 19.894], [2.641, 3.017, 19.554], [4.522, 9.856, 22.825], [1.02, 5.974, 24.305], [2.769, 2.019, 23.929], [10.207, 2.709, 17.348], [8.017, 4.612, 22.835], [5.434, 5.162, 16.861], [2.77, 7.271, 23.933], [9.76, 6.022, 22.354], [8.022, 8.42, 24.36], [9.758, 0.771, 22.342], [1.02, 8.417, 24.356], [4.169, 10.07, 20.647], [1.019, 4.608, 22.831], [1.907, 7.488, 19.2], [7.865, 1.747, 19.929], [8.097, 7.599, 17.669], [6.273, 8.741, 22.544], [3.539, 5.172, 18.098], [2.769, 6.021, 22.35], [9.773, 9.091, 19.013], [8.251, 9.944, 16.58], [8.017, 3.167, 24.358], [8.019, 9.858, 22.826], [9.766, 3.495, 22.542], [10.844, 7.846, 17.595], [9.769, 8.741, 22.541], [1.018, 9.857, 22.827], [8.014, 0.725, 24.3], [8.122, 7.116, 20.348], [5.757, 1.996, 15.604], [3.289, 0.502, 18.553], [9.765, 2.021, 23.928], [6.268, 3.495, 22.544], [2.738, 1.214, 20.379], [6.271, 6.024, 22.352], [4.108, 1.06, 16.309], [6.518, 8.851, 15.622], [2.863, 5.704, 20.033], [7.296, 5.395, 16.111], [4.521, 0.722, 24.298], [2.771, 3.492, 22.539], [1.02, 3.165, 24.351], [9.579, 0.65, 19.785], [6.267, 0.772, 22.34], [4.52, 8.416, 24.356], [7.96, 4.603, 20.699], [2.77, 8.742, 22.541], [4.814, 6.655, 15.617], [6.271, 7.271, 23.938], [9.5, 0.898, 17.682], [3.775, 2.645, 17.997], [6.268, 2.018, 23.928], [4.462, 8.671, 17.352], [4.645, 4.886, 20.708], [1.012, 0.724, 24.298], [6.043, 6.535, 20.363], [1.061, 10.694, 20.455], [3.374, 8.852, 19.055], [6.248, 8.471, 19.672], [7.318, 10.065, 18.262], [1.099, 4.931, 20.703], [8.016, 5.975, 24.316], [9.768, 7.272, 23.937], [4.516, 3.164, 24.358], [4.52, 4.608, 22.832], [2.767, 0.769, 22.346], [1.132, 4.273, 17.088], [4.52, 5.974, 24.307], [10.339, 2.703, 19.425], [2.42, 0.382, 16.666], [1.708, 1.822, 17.247], [2.159, 7.313, 13.602], [2.365, 4.962, 14.669], [0.527, 1.449, 14.15], [1.93, 6.742, 16.621], [6.789, 3.403, 19.355], [9.787, 6.298, 16.114], [10.228, 2.413, 15.318], [2.383, 5.144, 16.438], [8.164, 9.848, 20.714], [5.995, 3.147, 17.254], [4.943, 8.354, 15.744], [9.957, 0.508, 13.472], [8.594, 5.927, 17.131], [9.882, 3.758, 12.463], [6.243, 10.772, 20.028], [8.056, 8.451, 19.359], [7.347, 0.978, 15.645], [9.939, 8.988, 16.254], [8.785, 4.126, 17.936], [10.003, 6.193, 18.626], [1.673, 0.394, 15.123], [4.176, 7.304, 20.131], [8.67, 6.308, 12.61], [3.934, 3.846, 16.215]]}, "run_times": ["melt and quench of 2 cells with the learned potential PET-MAD, 64 runs (170 atoms): 2,165 to 5,495 s each on 4 vCPUs (AMD EPYC, Intel Xeon).", "r²SCAN relaxation, 128 runs (170 atoms): 115 to 897 s each on 16 vCPUs (AMD EPYC, Intel Xeon).", "HSE06 single point, 4 runs (170 atoms): 672 to 1,406 s each on 16 vCPUs (AMD EPYC, Intel Xeon)."]}